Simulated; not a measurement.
{"step": "Al(N(CH3)2)2(Cp)* → Al(N(CH3)2)2* + (Cp)*", "abbreviations": {"Cp": "cyclopentadienyl, C5H5"}, "face": "Al₃Ta(110)", "about": "Part of a network of reactions for the thermal atomic layer deposition of Al3Ta on itself. The slab was cut from the crystal at rev-vdW-DF2's lattice (a = 3.846, c = 8.550 Å), and is 8.1 Å thick, with its lowest 57% of atoms held and Al outermost. In rev-vdW-DF2 it had the lowest surface energy of 23 endings of 9 low-index faces that aren't polar, each in its smallest cell, at chemical potentials midway between those of the film's equilibria with its two neighbouring solids. In rev-vdW-DF2's tests of this slab with Cl, CO and an adatom, a finer k-mesh than the energies' moved an energy of adsorption by up to 0.01 eV (0.7%), a wider cell (where the site was the same) by 0.01 eV (0.6%), and more held layers by 0.04 eV (2.3%), where the percentages are of those energies' mean size.", "method": "Plane-wave PAW DFT in our DFT code. rev-vdW-DF2 made the structures and vibrations, from starts that learned potentials proposed, and r²SCAN+rVV10, optB88-vdW and RPBE are single points on those structures. optB88-vdW is close kin to rev-vdW-DF2, so their agreement shows little, and RPBE has no dispersion, so it binds large fragments too weakly. A star marks what is adsorbed. Each fragment is alone in its cell on a clean face, where a film that grows is crowded and rough. Energies are electronic, with no zero-point energy unless they say so. The slab is Al88Ta24, with its lowest 64 atoms held, in a cell of 1.86 nm² by 25 Å, with a dipole correction. Its k-mesh is 2×2 shifted for structures and 3×3 shifted for energies, which are extrapolated from a Gaussian smearing of 0.2 eV. Each energy had a search for lower electronic states. rev-vdW-DF2's also tested for a magnet, and the other methods have spin only where it found one. Wavenumbers are with the slab held still, so by the reduced mass the stretch of a bond to one of its atoms is too low, by up to about half where that atom is much the lighter. Reactants and products are each at their lowest found, and apart, from runs that aren't among those timed here. Free molecules and solids were relaxed in rev-vdW-DF2 too, in cells and meshes of their own, and each method has one cutoff for them and the slab. Atoms count as bonded within 1.22 times the sum of their covalent radii plus 0.1 Å, and hollows of different stacking aren't told apart.", "search": "The learned potential PET-MAD began 32 scans, and refined the lowest, which it also tried at 24 other places. Another learned potential climbed from 32 copies of the lowest tops. DFT tried 3 of the lowest paths, and a lower one may exist. Moves between sites and conformers are taken to be faster than the step. One calculator jumped between all these structures, which is the likely cause of any warning on its trajectory's energy.", "known_errors": ["Against 15 barriers of small molecules on Ru, Rh, Ir and NiAl, derived from measurements (three are those of functionals that match molecular beams, one of them RPBE), the mean absolute error was 0.41 eV (46% of the mean size) in rev-vdW-DF2, 0.50 (55%) in r²SCAN+rVV10, 0.35 (39%) in optB88-vdW and 0.16 (18%) in RPBE. On average rev-vdW-DF2 put the 7 from the gas 0.56 eV (77%) too low, the 5 splittings on the surface 0.29 eV (31%) too low and the 3 recombinations 0.28 eV (22%) too high. In rev-vdW-DF2, 29 differences between them of over 0.2 eV (0.87 on average) were 58% off, and 86% had the right sign. So rev-vdW-DF2 missed our pass mark (0.2 eV and 25%, with differences under 50% off and 85% right in sign). RPBE met it. Trends between faces are barely tested. No measured case had a halogen, a precursor or a large ligand, or was on Mo or a silicide.", "In all 26 whole reactions that were checked against tabulated enthalpies (of metal halides, carbonyls and RuO₄), all four methods put the way from the gaseous precursor to the film too far uphill, by a mean 1.6 to 1.9 eV a molecule (47% to 57% of the mean size). Their spread doesn't show this error, and how it's shared among the steps is unknown.", "A random 162 steps were searched again on PET-MAD alone, about three times as hard and from another seed. In rev-vdW-DF2 its top was over 0.1 eV lower (about 14% of a typical barrier) in 24, and that much higher in 11. Only 10 of the lower ones were converged saddles that lead to the products, and those were at most 0.5 eV lower.", "As a test of the program alone, VASP made r²SCAN+rVV10 single points on the same structures for 1099 steps of smaller fragments without spin. Its barriers differed from our DFT code's by a mean 0.004 eV (0.6% of their mean size), and by at most 0.03."], "outcome": "The top is a saddle that was converged on DFT's forces, with a negative curvature along its mode. DFT relaxations from its two sides gave the structures before and after it. Those could stop at 0.05 eV/Å, so either may be a shelf and no true minimum.", "reaction_energy_eV": {"rev-vdW-DF2": 0.1, "r²SCAN+rVV10": 0.18, "optB88-vdW": 0.12, "RPBE": -0.36, "range": "0.54 eV, 284% of their mean size (0.08 eV without RPBE)", "signs": "differ, but only by RPBE's"}, "in_rev-vdW-DF2": {"apart": {"Al(N(CH3)2)2(Cp)*": "Al to 2 Al and 1 Ta; N to 1 Al (×2)", "Al(N(CH3)2)2*": "Al to 4 Al and 1 Ta; N to 1 Al (×2)", "(Cp)*": "C to 1 Al (×2)"}, "along_the_path": {"before": {"eV_against_the_top_on_the_structures_mesh": -1.07, "parting_Al1–C22_Å": 2.18, "bonded": "Al to 2 Al and 1 Ta; N to 1 Al (×2)"}, "top": {"eV_against_the_top_on_the_structures_mesh": 0.0, "parting_Al1–C22_Å": 3.06, "bonded": "Al to 2 Al and 1 Ta; N to 1 Al (×2); C to 1 Al"}, "after": {"eV_against_the_top_on_the_structures_mesh": -0.06, "parting_Al1–C22_Å": 3.33, "bonded": "Al to 2 Al and 1 Ta; N to 1 Al (×2); C to 1 Al (×2)"}}, "at_the_top": {"bonds_to_the_slab_Å": {"Al1–Al(s)": [2.6, 2.6], "Al1–Ta(s)": [2.67], "N6–Al(s)": [2.12], "N15–Al(s)": [2.1], "C20–Al(s)": [2.25]}, "own_bonds_Å": {"Al1–N6": 1.95, "C2–N6": 1.48, "N6–C7": 1.48, "Al1–N15": 1.95, "C11–N15": 1.48, "N15–C16": 1.48, "C20–C22": 1.46, "C22–C24": 1.4, "C24–C26": 1.43, "C20–C28": 1.45, "C26–C28": 1.39}, "bader_charge_e": -1.46, "bader_charges_e": {"Al1": 1.11, "C2": 0.28, "N6": -1.49, "C7": 0.31, "C11": 0.28, "N15": -1.5, "C16": 0.31, "C20": -0.44, "C22": -0.19, "C24": -0.07, "C26": -0.06, "C28": -0.06}, "work_function_eV": {"clean": 4.01, "with_it": 3.49}, "d_band_centre_of_the_bonded_atoms_when_clean_eV": 0.47, "largest_move_of_a_slab_atom_Å": 0.26, "wavenumbers_cm-1": "63i 54 75 91 97 106 108 149 174 180 185 189 203 205 207 217 234 301 302 316 330 359 379 385 421 532 535 565 589 659 704 730 806 815 837 875 893 898 962 999 1015 1020 1043 1065 1068 1072 1090 1098 1107 1124 1127 1199 1202 1231 1302 1365 1380 1384 1398 1405 1409 1412 1416 1424 1430 1438 1448 1455 1463 1465 2864 2864 2903 2907 2916 2917 2952 2957 2962 2977 3031 3043 3053 3064 3097 3120 3127", "structure_Å": "Al1 0.00 0.00 1.44; C2 2.06 -1.69 2.49; H3 2.64 -1.01 1.84; H4 2.17 -1.36 3.54; H5 2.52 -2.69 2.41; N6 0.64 -1.72 2.10; C7 -0.04 -2.68 3.00; H8 -0.13 -2.29 4.02; H9 0.55 -3.62 3.03; H10 -1.03 -2.95 2.62; C11 -2.20 1.52 2.51; H12 -3.29 1.66 2.47; H13 -1.74 2.27 1.85; H14 -1.88 1.71 3.55; N15 -1.83 0.15 2.09; C16 -2.58 -0.79 2.96; H17 -3.64 -0.49 2.99; H18 -2.19 -0.78 4.00; H19 -2.54 -1.81 2.57; C20 1.10 3.03 2.45; H21 0.07 3.02 2.81; C22 2.02 1.92 2.70; H23 1.74 0.89 2.95; C24 3.30 2.43 2.86; H25 4.21 1.85 3.02; C26 3.23 3.85 2.76; H27 4.08 4.53 2.83; C28 1.91 4.22 2.56; H29 1.53 5.23 2.45; Ta(s) 0.36 0.45 -1.17; Al(s) 0.22 -2.20 0.08; Al(s) -2.19 -0.32 0.08; Al(s) 0.65 3.03 0.25"}}, "notes": ["Whatever has over nine atoms other than H is in a wider cell than the rest. Each energy is taken against its own cell's clean slab.", "No barrier was sought between the gas and its adsorbed state."], "run_times": ["a search for a fragment's poses with the learned potential PET-MAD (141 atoms): 1,071 s on 16 vCPUs (AMD EPYC).", "a search for a step's saddles with the learned potential PET-MAD (141 atoms): 2,200 s on 16 vCPUs (AMD EPYC).", "rev-vdW-DF2 search for a saddle and its ends in our DFT code, with the learned potential PET-MAD choosing the steps, 2 runs (141 atoms): 691 to 5,767 s each on 16 vCPUs (AMD EPYC, Intel Xeon).", "rev-vdW-DF2 relaxation of a slab in our DFT code (112 atoms): 74 s on 16 vCPUs (AMD EPYC).", "rev-vdW-DF2 single point on a slab in our DFT code, with a search for lower electronic states, 3 runs (112 to 141 atoms): 47 to 817 s each on 16 vCPUs (AMD EPYC, Intel Xeon).", "r²SCAN+rVV10 single point on a slab in our DFT code, with a search for lower electronic states, 2 runs (112 to 141 atoms): 154 to 210 s each on 16 vCPUs (AMD EPYC).", "optB88-vdW single point on a slab in our DFT code, with a search for lower electronic states, 2 runs (112 to 141 atoms): 84 to 96 s each on 16 vCPUs (AMD EPYC).", "RPBE single point on a slab in our DFT code, with a search for lower electronic states, 2 runs (112 to 141 atoms): 47 to 80 s each on 16 vCPUs (AMD EPYC).", "searches for saddles and their ends with a learned potential, and not DFT (141 atoms): 12 s on one shared H100.", "rev-vdW-DF2 force constants of an adsorbate by finite differences in our DFT code, 5 runs (141 atoms): 736 to 2,944 s each on 16 vCPUs (AMD EPYC, Intel Xeon)."]}